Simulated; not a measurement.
{"formula": "Sc2S3", "space_group": "Fddd", "property": "point defect", "of": {"defect": "Cl on S's site", "site": ["S", "16e", 0.3654, 0.125, 0.125]}, "method": {"name": "r²SCAN supercell at one k-point, searched from several starting structures in PBEsol, corrected for its size, and set against HSE06's band edges", "program": "VASP 6.6.1, with our DFT code for the band edges and the permittivity, and pydefect 0.10.1 for the correction", "known_error": "Twenty donors' levels were 0.15 eV from measured ones on average, but the seven deeper than 0.1 eV were 0.4 off and the worst 1.4; formation energies were 0.5 eV off for Schottky and Frenkel pairs, nearly all in halides, and a like calculation of neutral oxygen vacancies was 0.8 eV off."}, "notes": ["Charges from +1 to −1 were calculated, in a supercell of 60 atoms whose images lie 10.4 Å apart. There, at one mean-value k-point, away from Γ, VASP relaxed nine defect structures with PBEsol, and then, with r²SCAN, the best at each charge that the defect held. A relaxation stops, often at its first step in the second functional, once it is predicted to gain under 4 meV more in the first or 8 meV in the second, and that gain is counted. One that runs out of steps may have up to 50 meV left. The size correction (after Kumagai and Oba) uses a static permittivity of 19 to 20 by axis. Of two sites it is on the one that is lowest at a charge of +1, by 0.07 eV in PBEsol. Its other charges were started only there, and on another site its levels may differ.", "Only the nearest neighbours are listed, so longer bonds may be left out.", "The remaining notes are on the crystal's structure and ground state.", "The gap in r²SCAN is typically 20 to 30% too narrow, by our tests."], "caution": "Some of these results are doubtful; see the notes after them.", "values": {"host_band_gap_eV": 1.99, "stable_charges": [1, 0], "further_charges_may_be_stable": true, "transition_levels": [{"charges": "+1/0", "above_valence_band_eV": 1.97, "below_conduction_band_eV": 0.02, "kind": "shallow donor"}], "formation_energy_with_fermi_level_at_valence_band_top_eV": {"+1": -1.49, "0": 0.49}, "formation_energy_with_fermi_level_in_mid_gap_eV": -0.49, "growth_for_these_energies": {"favours_the_defect": "most", "chemical_potentials_from_elements_at_0_K_eV": {"Cl": -2.4, "S": -1.92}, "in_equilibrium_with": ["solid Sc₃S₄ (structure by analogy)", "solid ScSCl from OQMD"]}}, "structure": {"origin_choice": 2, "cell": {"a": 7.414, "b": 10.418, "c": 22.121}, "sites": [["Sc", "16g", 0.125, 0.125, 0.0414], ["Sc", "16g", 0.125, 0.125, 0.3775], ["S", "16e", 0.3654, 0.125, 0.125], ["S", "32h", 0.1166, 0.3702, 0.2056]], "relaxed_in": "r²SCAN", "starting_structure": "a calculated one from the Materials Project"}, "ground_state": {"method": "r²SCAN", "program": "our DFT code", "energy_above_hull_meV_per_atom": 0, "magnetic_order": "none"}, "notes_on_the_results": {"notes": ["Aligned by the mean electrostatic potential, HSE06's valence-band top lies 0.31 eV below r²SCAN's, and its conduction-band bottom 0.29 eV above r²SCAN's, whose gap is 1.39 eV with the supercell's settings. Unless it is said below, a deep level stays put while those edges move, so its depth changes by that edge's shift.", "The level (+1/0) is shallow: no deeper state of its electron was found by a search that began in PBEsol, and a hydrogen-like model with a calculated band mass of 0.57 free-electron masses binds it by roughly 0.02 eV.", "At a charge of +1, it has 4 Sc at 2.72 Å, where S had 4 Sc at 2.57 to 2.61 Å.", "At a charge of −1 the extra electrons spread widely from each of the search's usual starting structures that settled in PBEsol, whose conduction band lies too low. So four distorted starting structures were relaxed again at a k-point where that band lies 0.24 eV higher. None gave a settled structure with those electrons localised in the gap. A DX centre isn't ruled out.", "Cl₂ is taken as no richer than at 1000 K and 1 bar, and all else is at 0 K. With the Fermi level less than 1.49 eV above the valence-band top its energy is below zero, so it would form until it had pushed the Fermi level back."]}, "run_times": {"this_property": ["Our DFT code, r²SCAN single point (20 atoms, 24 k-points): 10 s on 4 vCPUs (AMD EPYC).", "Our DFT code, HSE06 single point (20 atoms, 48 k-points): 1.7 min on 32 vCPUs (AMD EPYC).", "Our DFT code, r²SCAN single point with band energies (20 atoms, 63 k-points, bands at 4 k-points): 13 s on 4 vCPUs (AMD EPYC).", "Our DFT code, r²SCAN DFPT Γ-point phonons, permittivity and Born charges with their ground state (20 atoms, 48 k-points, further k-points of its own for the field's response): 70 s on 16 vCPUs (AMD EPYC).", "pydefect, finite-size charge corrections, 8 runs: 2 to 3 s each on 4 vCPUs (AMD EPYC), summing to 19 s.", "Its runs, timed or not, include those on the perfect crystal, and any on an element, but not those behind its hull of competing phases."]}}